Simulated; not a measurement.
{"formula": "Sc2Ni17", "space_group": "R-3m", "property": "orbital make-up of the electronic states", "method": {"name": "r²SCAN, with Löwdin's projections of the states", "program": "our DFT code", "known_error": "In our tests on 61 crystals, our DFT code and VASP agreed within 0.05 eV on a centre and 1 point on a share nine times in ten, but another choice of orbitals often changes a share by 10 to 60% of itself, and typically moves a centre by 0.1 eV, or by 0.3 for an early metal's d and 0.7 for a metal's p."}, "notes": ["Our DFT code projects the states on free atoms' orbitals, made orthogonal by Löwdin's method, and our own script averages over energy, so counts and shares are approximate.", "A shell's centre is the mean energy of the middle 80% of its filled states, over all its element's atoms, and its marks are the means around their 10% and 90% points. Its count includes its share of the bonds, so a formally empty shell has one too.", "Energies are from the Fermi level, and states are counted down to −12 eV, or −17 for Sc 3d. A shell may have gaps between its marks, so its centre is a mean and needn't be a level. Weight in a distant band can pull a mark far out, and the centre too.", "Densities of states are of both spins, and are converged to about 5%, except beside narrow peaks and in dips. Those at the Fermi level are averaged over about 0.1 eV, so beside a steep edge they take in its tail.", "The rest of the states lies in shells that aren't named, such as most elements' outer s, or in no orbital, as between the atoms. Most metals' empty p shells aren't projected on, so their neighbours' counts and shares take in part of that weight.", "The d shell of Sc is wide enough to take in part of the neighbours' states, so its weight in the filled states and at the Fermi level can be too high.", "The remaining notes are on the crystal's structure and ground state.", "r²SCAN can give a metal moments that are too large, or that the real one lacks, and can choose the wrong order."], "caution": "The crystal's structure or ground state is in some doubt; see the notes after the results.", "structure": {"cell": {"a": 8.09, "c": 11.844}, "sites": [["Sc", "6c", 0, 0, 0.3384], ["Ni", "6c", 0, 0, 0.0997], ["Ni", "9d", 0.5, 0, 0.5], ["Ni", "18f", 0.2989, 0, 0], ["Ni", "18h", 0.1652, 0.8348, 0.487]], "relaxed_in": "r²SCAN", "starting_structure": "a calculated one from the Alexandria database"}, "values": {"filled_shells": {"Sc 3d": {"electrons_per_atom": 1.8, "centre_eV": -2.55, "lower_mark_eV": -4.9, "upper_mark_eV": -0.7}, "Ni 3d": {"electrons_per_atom": 8.8, "centre_eV": -2.21, "lower_mark_eV": -4.1, "upper_mark_eV": -0.6}}, "states_at_the_fermi_level_per_eV_per_atom": 1.09, "mean_states_per_eV_per_atom_in_ranges_from_the_fermi_level": {"−1.5 to 0 eV": 1.94, "−0.3 to 0 eV": 1.07, "0 to 0.3 eV": 1.02, "0 to 1.5 eV": 0.69}, "shares_at_the_fermi_level_percent": {"Ni 3d": 89, "Sc 3d": 3, "the rest": 8}, "states_at_the_fermi_level_per_eV_per_atom_of_its_element": {"Sc 3d": 0.27, "Ni 3d": 1.08}}, "ground_state": {"method": "r²SCAN", "program": "our DFT code", "energy_above_hull_meV_per_atom": 35, "magnetic_order": "ferromagnetic"}, "notes_on_the_results": {"notes": ["Within 1.5 eV of the Fermi level the density of states, per eV and atom and averaged over about 0.1 eV, is highest (2.77) at −1.10 eV. Within 1.5 eV of the Fermi level it is lowest (0.45) at +0.95 eV.", "The remaining notes are on the crystal's structure and ground state.", "Another structure of this formula, one built by analogy with a form of Lu₂Ni₁₇, in space group P6_3/mmc, lies 6 meV per atom below the crystal."]}, "run_times": {"this_property": ["Our DFT code, r²SCAN single point with density of states (19 atoms, 6×6×6 k-mesh, 11×11×11 k-mesh for the density of states, spin-polarised): 2.4 min on 16 vCPUs (Intel Xeon)."]}}